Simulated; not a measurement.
{"material": "amorphous Si₉₁H₉ at 2.272 g/cm³", "nominal_atomic_percent": {"H": 9.0, "Si": 91.0}, "how_its_cells_were_made": "Learned potentials (NEPs) cooled 6 melts of about 110 atoms (starting temperature 2000 to 2100 K) at 4.5 to 290 K/ps, at the stated density. Of several coolings of each, the amorphous one of lowest energy was annealed by the learned potential PET-MAD. The amorphous ones were 4 from NEP89 and 2 from the NEP fitted to PBEsol. VASP, in r²SCAN+rVV10 without spin, then relaxed each glass's atoms at 0 K. Springs hindered gas molecules from forming while it was hot. The density is an input. So fast a quench leaves far more dangling bonds than a real film has, and the composition may really crystallise or unmix.", "cell": "Number 6 of 6. One cell's values scatter about the glass's.", "atoms_in_the_cell": {"H": 10, "Si": 100}, "structure": {"method": "A learned potential's quench, last relaxed in r²SCAN+rVV10 by our DFT code.", "cubic_cell_side_angstrom": 12.724, "positions_angstrom": {"H": [[12.08, 2.71, 1.5], [3.1, 9.96, 10.29], [8.99, 1.72, 2.62], [8.41, 12.53, 7.04], [6.99, 1.61, 10.32], [11.89, 7.72, 4.37], [0.75, 8.27, 5.99], [3.33, 7.06, 4.38], [7.82, 3.5, 9.47], [10.04, 7.59, 1.61]], "Si": [[1.38, 12.41, 12.33], [10.72, 12.58, 0.33], [3.3, 3.04, 8.48], [6.91, 12.28, 4.36], [3.75, 6.2, 0.09], [4.38, 9.77, 0.57], [3.51, 1.95, 4.87], [12.28, 0.97, 11.67], [9.86, 1.27, 9.32], [3.24, 11.45, 3.85], [5.54, 3.89, 2.74], [11.95, 4.76, 11.75], [9.05, 9.95, 8.07], [3.35, 8.09, 7.99], [12.7, 2.91, 0.15], [8.89, 12.04, 2.96], [9.89, 5.58, 5.09], [6.53, 10.15, 1.39], [9.95, 11.63, 9.62], [11.8, 10.88, 5.45], [9.93, 9.56, 5.89], [1.51, 9.94, 3.4], [6.7, 9.95, 8.08], [3.08, 8.45, 10.26], [2.27, 3.11, 0.59], [2.12, 6.13, 7.18], [8.35, 11.14, 11.35], [1.45, 11.6, 8.75], [0.71, 4.17, 5.84], [4.05, 5.22, 10.73], [1.92, 4.56, 2.44], [0.62, 0.78, 7.68], [11.22, 0.03, 2.61], [11.94, 0.47, 5.82], [4.25, 7.66, 3.35], [5.24, 6.02, 1.91], [0.4, 10.33, 11.97], [12.19, 10.78, 9.81], [0.08, 4.1, 9.72], [9.19, 2.68, 3.76], [5.97, 0.81, 9.49], [9.39, 5.92, 9.4], [9.47, 9.8, 3.54], [5.69, 7.8, 8.08], [2.23, 4.92, 9.23], [12.13, 8.51, 9.23], [1.75, 6.63, 1.24], [6.11, 10.55, 5.8], [0.0, 3.78, 3.59], [6.37, 1.8, 7.43], [7.47, 4.79, 8.41], [3.62, 4.1, 4.03], [1.09, 9.7, 5.66], [7.06, 3.37, 4.46], [11.34, 5.21, 8.32], [2.71, 8.67, 1.93], [8.71, 2.72, 10.8], [10.14, 1.96, 5.79], [10.41, 4.53, 3.02], [6.08, 6.19, 9.82], [11.92, 10.51, 3.03], [0.89, 8.21, 11.03], [3.89, 1.6, 10.17], [6.98, 7.36, 11.73], [8.62, 1.27, 7.34], [12.16, 1.82, 9.46], [11.08, 7.51, 5.62], [2.66, 0.88, 1.16], [11.13, 4.02, 6.38], [7.39, 6.54, 1.21], [10.57, 8.17, 0.34], [4.73, 8.04, 11.86], [5.35, 11.7, 2.68], [2.04, 2.33, 6.66], [8.01, 2.35, 0.29], [4.91, 0.36, 0.81], [4.21, 5.34, 5.97], [0.02, 1.38, 3.81], [4.04, 11.56, 6.03], [11.37, 10.33, 0.72], [12.57, 6.85, 12.57], [4.12, 3.2, 11.85], [4.61, 11.5, 11.73], [8.92, 4.65, 1.02], [8.41, 12.63, 0.59], [5.82, 1.46, 5.22], [7.65, 8.48, 2.65], [8.83, 8.8, 11.53], [6.34, 11.28, 10.08], [7.73, 5.12, 5.97], [9.8, 8.22, 9.48], [9.66, 4.77, 11.46], [6.08, 6.79, 6.0], [2.23, 0.72, 3.39], [2.78, 12.37, 10.54], [5.26, 3.86, 7.57], [2.64, 10.22, 7.28], [5.71, 2.56, 0.76], [6.11, 8.55, 4.46], [12.55, 7.04, 7.42]]}}, "density": {"method": "It's an input.", "g_per_cm3": 2.27}, "pressure": {"method": "The static pressure at that density, in r²SCAN+rVV10 by our DFT code.", "known_error": "It was within 1.5 GPa of VASP's in 19 films. It depends on the quench, and isn't a prediction of a deposited film's stress.", "gpa": 0.6}, "thermal_conductivity": {"method": "Calculated by the harmonic theory of Allen and Feldman, in r²SCAN+rVV10 without spin, by our plane-wave PAW DFT code. That relaxed the cell's atoms again at its volume, to 0.003 eV/Å, and found its force constants by perturbation theory, at 500 eV and the k-point (¼, ¼, ¼). They were interpolated to 4×4×4 wavevectors. The long-ranged forces of the Born charges are left out in this cell, where the filled and empty levels at that k-point, which may be a defect's, lie within 0.5 eV, and the levels there are smeared by 0.05 eV. A mode's diffusivity sums its couplings to the others by the heat flux, and we gave that sum's delta function a Gaussian's standard deviation of 1.1 meV, which is four spacings of the lower half of the modes. The modes have Bose–Einstein statistics, and the structure is frozen at every temperature. Anharmonicity, the long free paths of sound waves, any electrons' heat and a film's interfaces are left out.", "known_error": "It failed its check, and can read far too low. For 17 films of silicon nitride, silicon and carbon at room temperature, it gave a median 0.7 of the measured value, and 0.4 to 1.0 for eight in ten. It told them apart no better than one constant does. Hydrogenated silicon came out at a third of the measured value, and a bulk diamond-like carbon at under a tenth. Three carbon films read 0.8 to 1.5 at room temperature, and 0.4 to 0.9 at 100 K.", "cautions": ["Some of these results are doubtful; see the notes after them."], "at_300_k_w_per_m_k": 0.701, "along_x_y_and_z_at_300_k_w_per_m_k": [0.744, 0.648, 0.71], "by_temperature_w_per_m_k": {"100 K": 0.428, "150 K": 0.557, "200 K": 0.63, "250 K": 0.674, "300 K": 0.701, "400 K": 0.73, "500 K": 0.745, "600 K": 0.754}, "notes_on_the_results": {"cautions": ["In this cell, halving or doubling the Gaussian changes the value at 100 K by 12%."]}}, "run_times": ["r²SCAN+rVV10 relaxation, perturbation theory and Allen–Feldman sums in our DFT code (110 atoms): 1,715 s on 16 vCPUs (AMD EPYC)."]}